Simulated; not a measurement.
{"series": "Wet etching by water, with 3 further water molecules: Si–H, with F or SiH₃ on the centre", "what_changes": "the number of SiH₃ groups on the centre", "about": "These values are gathered from the members' own records, and the series may have further members that aren't given here. A pair of members is compared in the methods that have both. The methods disagree on it if two put it in opposite orders, each by more than any stated margin, and it's otherwise too close to tell if one is within that margin. Signs are counted likewise. A percentage is null where the mean size is within the margin. Agreement between methods doesn't show that they're right.", "quantities": [{"quantity": "the free-energy barrier at 25 °C, in kJ/mol, as the largest rise from the separate reactants, their complex or an intermediate", "methods_and_checks": ["Each cluster is a free molecule, whose name gives the bond that breaks after a dash, or as atoms 1 and 2 of its SMILES, and one step's rate isn't a film's etch rate. The functionals' values are def2-TZVPD single points by PySCF 2.15.1, in SMD water unless another continuum is named, on B3LYP-D4's structures, which a learned potential proposed, and with B3LYP-D4's vibrations. Any CCSD(T) is Psi4 1.11's DLPNO, with MP2's correction to the basis limit and ωB97M-V's solvation. The separate reactants are the cluster alone, and the etchant with its waters, each at 1 mol/L but for water, which is pure. Every method's barrier is along the path whose top is the lowest found by ωB97M-V, though it may start from a minimum beside that path, and every method's highest free energy is on that same path, which needn't be the lowest by the other methods. These calculations missed their check against measurements. ωB97M-V's barriers are 13 kJ/mol (17%) off on average for molecules in water, and order 49 of 53 clearly different pairs rightly, but its differences are about as far off as the measured ones are large. Against films' etch rates it's 27 kJ/mol (30%) off for Si, Ge and their compounds, and 44 (54%) too low for metals' oxides. It orders only 24 of 35 clear pairs of films rightly, and wrongly makes nitride faster than silica in dilute HF, and Ge slower than Si in H₂O₂."], "members": [{"member": "SiF₃–H", "note": "Associative.", "ωB97M-V": 64.2, "PBE0-D3(BJ)": 54.6, "r²SCAN-D4": 40.9, "LC-ωPBE-D3(BJ)": 61.9, "CCSD(T)": 74.6, "ωB97M-V in C-PCM": 70.5}, {"member": "Si(SiH₃)F₂–H", "note": "Associative.", "ωB97M-V": 64.4, "PBE0-D3(BJ)": 53.8, "r²SCAN-D4": 38.8, "LC-ωPBE-D3(BJ)": 64.8, "CCSD(T)": 74.6, "ωB97M-V in C-PCM": 70.1}, {"member": "Si(SiH₃)₂F–H", "note": "Associative.", "ωB97M-V": 75.8, "PBE0-D3(BJ)": 64.2, "r²SCAN-D4": 57.0, "LC-ωPBE-D3(BJ)": 73.9, "CCSD(T)": 89.3, "ωB97M-V in C-PCM": 82.2}, {"member": "Si(SiH₃)₃–H", "note": "Associative.", "ωB97M-V": 145.2, "PBE0-D3(BJ)": 131.3, "r²SCAN-D4": 123.5, "LC-ωPBE-D3(BJ)": 146.7, "CCSD(T)": 160.9, "ωB97M-V in C-PCM": 155.5}], "agreement": {"margin": 4.0, "all methods": {"on_each_member's_sign": {"agree": 4, "disagree": 0}, "on_each_pair's_order": {"agree": 5, "disagree": 0, "too_close_to_tell": 1}}, "PBE0-D3(BJ) against ωB97M-V": {"on_each_member's_sign": {"agree": 4, "disagree": 0}, "on_each_pair's_order": {"agree": 5, "disagree": 0, "too_close_to_tell": 1}, "mean_difference": -11.4, "mean_absolute_difference_as_percent_of_the_mean_size": 13.1, "mean_absolute_difference_in_changes_between_members_as_percent_of_their_mean_size": 5.5}, "r²SCAN-D4 against ωB97M-V": {"on_each_member's_sign": {"agree": 4, "disagree": 0}, "on_each_pair's_order": {"agree": 5, "disagree": 0, "too_close_to_tell": 1}, "mean_difference": -22.4, "mean_absolute_difference_as_percent_of_the_mean_size": 25.6, "mean_absolute_difference_in_changes_between_members_as_percent_of_their_mean_size": 8.6}, "LC-ωPBE-D3(BJ) against ωB97M-V": {"on_each_member's_sign": {"agree": 4, "disagree": 0}, "on_each_pair's_order": {"agree": 5, "disagree": 0, "too_close_to_tell": 1}, "mean_difference": -0.575, "mean_absolute_difference_as_percent_of_the_mean_size": 1.7, "mean_absolute_difference_in_changes_between_members_as_percent_of_their_mean_size": 5.4}, "CCSD(T) against ωB97M-V": {"on_each_member's_sign": {"agree": 4, "disagree": 0}, "on_each_pair's_order": {"agree": 5, "disagree": 0, "too_close_to_tell": 1}, "mean_difference": 12.4, "mean_absolute_difference_as_percent_of_the_mean_size": 14.2, "mean_absolute_difference_in_changes_between_members_as_percent_of_their_mean_size": 7.7}, "ωB97M-V in C-PCM against ωB97M-V": {"on_each_member's_sign": {"agree": 4, "disagree": 0}, "on_each_pair's_order": {"agree": 5, "disagree": 0, "too_close_to_tell": 1}, "mean_difference": 7.18, "mean_absolute_difference_as_percent_of_the_mean_size": 8.2, "mean_absolute_difference_in_changes_between_members_as_percent_of_their_mean_size": 5.5}}}, {"quantity": "the path's highest free energy above the separate reactants at 25 °C, in kJ/mol", "methods_and_checks": ["Each cluster is a free molecule, whose name gives the bond that breaks after a dash, or as atoms 1 and 2 of its SMILES, and one step's rate isn't a film's etch rate. The functionals' values are def2-TZVPD single points by PySCF 2.15.1, in SMD water unless another continuum is named, on B3LYP-D4's structures, which a learned potential proposed, and with B3LYP-D4's vibrations. Any CCSD(T) is Psi4 1.11's DLPNO, with MP2's correction to the basis limit and ωB97M-V's solvation. The separate reactants are the cluster alone, and the etchant with its waters, each at 1 mol/L but for water, which is pure. Every method's barrier is along the path whose top is the lowest found by ωB97M-V, though it may start from a minimum beside that path, and every method's highest free energy is on that same path, which needn't be the lowest by the other methods. These calculations missed their check against measurements. ωB97M-V's barriers are 13 kJ/mol (17%) off on average for molecules in water, and order 49 of 53 clearly different pairs rightly, but its differences are about as far off as the measured ones are large. Against films' etch rates it's 27 kJ/mol (30%) off for Si, Ge and their compounds, and 44 (54%) too low for metals' oxides. It orders only 24 of 35 clear pairs of films rightly, and wrongly makes nitride faster than silica in dilute HF, and Ge slower than Si in H₂O₂."], "members": [{"member": "SiF₃–H", "ωB97M-V": 64.2, "PBE0-D3(BJ)": 54.6, "r²SCAN-D4": 40.9, "LC-ωPBE-D3(BJ)": 61.9, "CCSD(T)": 74.6, "ωB97M-V in C-PCM": 70.5}, {"member": "Si(SiH₃)F₂–H", "ωB97M-V": 64.4, "PBE0-D3(BJ)": 53.8, "r²SCAN-D4": 38.8, "LC-ωPBE-D3(BJ)": 64.8, "CCSD(T)": 74.6, "ωB97M-V in C-PCM": 70.1}, {"member": "Si(SiH₃)₂F–H", "ωB97M-V": 75.8, "PBE0-D3(BJ)": 64.2, "r²SCAN-D4": 57.0, "LC-ωPBE-D3(BJ)": 73.9, "CCSD(T)": 89.3, "ωB97M-V in C-PCM": 82.2}, {"member": "Si(SiH₃)₃–H", "ωB97M-V": 145.2, "PBE0-D3(BJ)": 131.3, "r²SCAN-D4": 123.5, "LC-ωPBE-D3(BJ)": 146.7, "CCSD(T)": 160.9, "ωB97M-V in C-PCM": 155.5}], "agreement": {"margin": 4.0, "all methods": {"on_each_member's_sign": {"agree": 4, "disagree": 0}, "on_each_pair's_order": {"agree": 5, "disagree": 0, "too_close_to_tell": 1}}, "PBE0-D3(BJ) against ωB97M-V": {"on_each_member's_sign": {"agree": 4, "disagree": 0}, "on_each_pair's_order": {"agree": 5, "disagree": 0, "too_close_to_tell": 1}, "mean_difference": -11.4, "mean_absolute_difference_as_percent_of_the_mean_size": 13.1, "mean_absolute_difference_in_changes_between_members_as_percent_of_their_mean_size": 5.5}, "r²SCAN-D4 against ωB97M-V": {"on_each_member's_sign": {"agree": 4, "disagree": 0}, "on_each_pair's_order": {"agree": 5, "disagree": 0, "too_close_to_tell": 1}, "mean_difference": -22.4, "mean_absolute_difference_as_percent_of_the_mean_size": 25.6, "mean_absolute_difference_in_changes_between_members_as_percent_of_their_mean_size": 8.6}, "LC-ωPBE-D3(BJ) against ωB97M-V": {"on_each_member's_sign": {"agree": 4, "disagree": 0}, "on_each_pair's_order": {"agree": 5, "disagree": 0, "too_close_to_tell": 1}, "mean_difference": -0.575, "mean_absolute_difference_as_percent_of_the_mean_size": 1.7, "mean_absolute_difference_in_changes_between_members_as_percent_of_their_mean_size": 5.4}, "CCSD(T) against ωB97M-V": {"on_each_member's_sign": {"agree": 4, "disagree": 0}, "on_each_pair's_order": {"agree": 5, "disagree": 0, "too_close_to_tell": 1}, "mean_difference": 12.4, "mean_absolute_difference_as_percent_of_the_mean_size": 14.2, "mean_absolute_difference_in_changes_between_members_as_percent_of_their_mean_size": 7.7}, "ωB97M-V in C-PCM against ωB97M-V": {"on_each_member's_sign": {"agree": 4, "disagree": 0}, "on_each_pair's_order": {"agree": 5, "disagree": 0, "too_close_to_tell": 1}, "mean_difference": 7.18, "mean_absolute_difference_as_percent_of_the_mean_size": 8.2, "mean_absolute_difference_in_changes_between_members_as_percent_of_their_mean_size": 5.5}}}, {"quantity": "the free energy of the whole reaction with the neutral reagent, between separate molecules with no explicit water at 25 °C, in kJ/mol", "methods_and_checks": ["Each cluster is a free molecule, whose name gives the bond that breaks after a dash, or as atoms 1 and 2 of its SMILES, and one step's rate isn't a film's etch rate. The functionals' values are def2-TZVPD single points by PySCF 2.15.1, in SMD water unless another continuum is named, on B3LYP-D4's structures, which a learned potential proposed, and with B3LYP-D4's vibrations. Any CCSD(T) is Psi4 1.11's DLPNO, with MP2's correction to the basis limit and ωB97M-V's solvation. The separate reactants are the cluster alone, and the etchant with its waters, each at 1 mol/L but for water, which is pure.", "Against eight measured equilibria, ωB97M-V's net reactions are 28 kJ/mol (109%) too favourable for the four in which HF replaces a borate's OH, and 6 (47%) off on average for the rest."], "members": [{"member": "SiF₃–H", "ωB97M-V": -84.9, "PBE0-D3(BJ)": -79.1, "r²SCAN-D4": -93.1, "LC-ωPBE-D3(BJ)": -80.9, "CCSD(T)": -85.4, "ωB97M-V in C-PCM": -92.8}, {"member": "Si(SiH₃)F₂–H", "ωB97M-V": -97.5, "PBE0-D3(BJ)": -89.7, "r²SCAN-D4": -102.9, "LC-ωPBE-D3(BJ)": -93.2, "CCSD(T)": -96.3, "ωB97M-V in C-PCM": -105.3}, {"member": "Si(SiH₃)₂F–H", "ωB97M-V": -75.1, "PBE0-D3(BJ)": -67.2, "r²SCAN-D4": -79.7, "LC-ωPBE-D3(BJ)": -70.8, "CCSD(T)": -73.1, "ωB97M-V in C-PCM": -82.6}, {"member": "Si(SiH₃)₃–H", "ωB97M-V": -34.3, "PBE0-D3(BJ)": -27.4, "r²SCAN-D4": -38.5, "LC-ωPBE-D3(BJ)": -30.3, "CCSD(T)": -31.4, "ωB97M-V in C-PCM": -41.6}], "agreement": {"margin": 4.0, "all methods": {"on_each_member's_sign": {"agree": 4, "disagree": 0}, "on_each_pair's_order": {"agree": 6, "disagree": 0}}, "PBE0-D3(BJ) against ωB97M-V": {"on_each_member's_sign": {"agree": 4, "disagree": 0}, "on_each_pair's_order": {"agree": 6, "disagree": 0}, "mean_difference": 7.1, "mean_absolute_difference_as_percent_of_the_mean_size": 9.7, "mean_absolute_difference_in_changes_between_members_as_percent_of_their_mean_size": 3.6}, "r²SCAN-D4 against ωB97M-V": {"on_each_member's_sign": {"agree": 4, "disagree": 0}, "on_each_pair's_order": {"agree": 6, "disagree": 0}, "mean_difference": -5.6, "mean_absolute_difference_as_percent_of_the_mean_size": 7.7, "mean_absolute_difference_in_changes_between_members_as_percent_of_their_mean_size": 6.4}, "LC-ωPBE-D3(BJ) against ωB97M-V": {"on_each_member's_sign": {"agree": 4, "disagree": 0}, "on_each_pair's_order": {"agree": 6, "disagree": 0}, "mean_difference": 4.15, "mean_absolute_difference_as_percent_of_the_mean_size": 5.7, "mean_absolute_difference_in_changes_between_members_as_percent_of_their_mean_size": 0.6}, "CCSD(T) against ωB97M-V": {"on_each_member's_sign": {"agree": 4, "disagree": 0}, "on_each_pair's_order": {"agree": 6, "disagree": 0}, "mean_difference": 1.4, "mean_absolute_difference_as_percent_of_the_mean_size": 2.3, "mean_absolute_difference_in_changes_between_members_as_percent_of_their_mean_size": 5.5}, "ωB97M-V in C-PCM against ωB97M-V": {"on_each_member's_sign": {"agree": 4, "disagree": 0}, "on_each_pair's_order": {"agree": 6, "disagree": 0}, "mean_difference": -7.62, "mean_absolute_difference_as_percent_of_the_mean_size": 10.5, "mean_absolute_difference_in_changes_between_members_as_percent_of_their_mean_size": 1.1}}}]}